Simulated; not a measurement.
{"formula": "Pb5V3O12F", "space_group": "P6_3/m", "property": "Bader charges", "method": {"name": "r²SCAN, with Bader's analysis of the density", "program": "our DFT code", "known_error": "In our tests on over 100 crystals, our DFT code's and VASP's mean charges of an element differed by 0.01 e in the median, and by about 0.3 e at most, in perchlorates, where our DFT code's match a calculation with all the electrons."}, "notes": ["A Bader charge is not an oxidation state: in a salt it's usually smaller, and in an alloy it also counts how the atoms share the space.", "Our own script averages the atoms' charges, and gives any maximum of the density on a bond between two like atoms of a non-metal or metalloid to those atoms.", "The values leave out spin–orbit coupling.", "The remaining notes are on the crystal's structure and ground state.", "In our tests on thirteen oxides of pentavalent V, the gap in r²SCAN was from 13% narrower than the measured one to 30% wider, and more often wider.", "With spin–orbit coupling a gap in r²SCAN is usually too narrow, so it needn't be nearer the real one than the gap without."], "caution": "The crystal's structure or ground state is in some doubt; see the notes after the results.", "values": {"mean_charges_e": {"Pb": 1.52, "V": 2.22, "O": -1.12, "F": -0.81}, "mean_basin_volumes_Å3": {"Pb": 21.5, "V": 7.5, "O": 15.5, "F": 18.3}}, "structure": {"cell": {"a": 10.194, "c": 7.431}, "sites": [["Pb", "4f", "1/3", "2/3", 0.0091], ["Pb", "6h", 0.2487, 0.0088, 0.25], ["V", "6h", 0.4024, 0.3753, 0.25], ["O", "6h", 0.1662, 0.6724, 0.25], ["O", "6h", 0.5229, 0.1202, 0.25], ["O", "12i", 0.0882, 0.3455, 0.568], ["F", "2a", 0, 0, 0.25]], "relaxed_in": "r²SCAN", "starting_structure": "a calculated one from the Materials Cloud three-dimensional crystals database, as copied in the data set Massive Atomic Diversity"}, "ground_state": {"method": "r²SCAN", "program": "our DFT code", "energy_above_hull_meV_per_atom": 0, "magnetic_order": "none"}, "notes_on_the_results": {"notes": ["The remaining notes are on the crystal's structure and ground state.", "The ground state's band edges weren't searched for again with spin–orbit coupling, so its gap with that may be too wide."]}, "run_times": {"this_property": ["Our DFT code, r²SCAN single point with Bader charges (42 atoms, 80 k-points): 27 s on 16 vCPUs (AMD EPYC)."]}}